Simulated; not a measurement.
{"formula": "Zn17Ga2", "space_group": "R-3m", "property": "plasma frequency and Fermi velocity", "method": {"name": "r²SCAN", "program": "The DFT code and BoltzTraP2 26.3.1", "known_error": "In our tests on 28 metals, its plasma frequencies missed the measured ones by 13% in the median and were mostly too high, most of all in the magnets Fe and FeSn, at 1.7 and 2.6 times the measured."}, "notes": ["BoltzTraP2 interpolated the bands from 1513 irreducible k-points. The sums over the Fermi surface are at 300 K, without spin–orbit coupling. The plasma frequency is Drude's, unscreened. All electrons are taken to have one mean free path λ, which isn't calculated. Correlations that make electrons heavier are left out."], "structure": {"cell": {"a": 9.131, "c": 12.336}, "sites": [["Zn", "6c", 0, 0, 0.1164], ["Zn", "9d", 0.5, 0, 0.5], ["Zn", "18f", 0.2862, 0, 0], ["Zn", "18h", 0.1606, 0.8394, 0.4745], ["Ga", "6c", 0, 0, 0.3464]], "relaxed_in": "r²SCAN", "starting_structure": "a calculated one from the Alexandria database"}, "values": {"plasma_frequency_eV": 5.91, "rms_fermi_velocity_1e5_m_per_s": 8.89, "resistivity_times_mean_free_path_1e-16_ohm_m2": 13.3, "lowest_plasma_frequency_eV": 5.81, "highest_plasma_frequency_eV": 5.96, "resistivity_times_mean_free_path_along_best_axis_1e-16_ohm_m2": 13.1, "resistivity_times_mean_free_path_along_worst_axis_1e-16_ohm_m2": 13.8}, "ground_state": {"method": "r²SCAN", "program": "dft", "energy_above_hull_meV_per_atom": 98, "magnetic_order": "none"}, "notes_on_the_results": {"notes": ["The plasma frequency is 5.96 eV in the ab plane and 5.81 along c, with a root mean square of 5.91. On their own k-mesh, these sums have 0.26 states per eV and atom at the Fermi level.", "The resistivity times λ is 13.1 × 10⁻¹⁶ Ω m² in the ab plane and 13.8 along c, with a harmonic mean of 13.3."]}, "run_times": {"this_property": ["r²SCAN single point with band energies, 9 runs (19 atoms, 175 k-points): from 14 s (bands at 35 k-points) to 1.9 min (bands at 1,513 k-points) on 16 vCPUs (Intel Xeon), summing to 9.1 min.", "BoltzTraP2, band interpolation and Boltzmann transport, 5 runs (19 atoms): from 9 s (7 bands, 35 irreducible k-points) to 22 s (8 bands, 1,513 irreducible k-points) on 4 vCPUs (Intel Xeon), summing to 63 s.", "Together these used 2.5 vCPU-hours."]}}